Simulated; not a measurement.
{"formula": "BaMoO3(SeO3)", "space_group": "P2_1/c", "property": "point defect", "of": {"defect": "Ba vacancy"}, "method": {"name": "r²SCAN supercell at one k-point, searched from several starting structures in PBEsol, corrected for its size, and set against HSE06's band edges", "program": "VASP 6.6.1, with our DFT code for the band edges and the permittivity, and pydefect 0.10.1 for the correction"}, "notes": ["Charges from +2 to −2 were calculated, in a supercell of 72 atoms whose images lie 10.0 Å apart. There, at one mean-value k-point, away from Γ, VASP relaxed 61 defect structures with PBEsol, and then, with r²SCAN, the best at each charge that the defect held. A relaxation stops, often at its first step in the second functional, once it is predicted to gain under 4 meV more in the first or 8 meV in the second, and that gain is counted. One that runs out of steps may have up to 50 meV left. The size correction (after Kumagai and Oba) uses a static permittivity of 10.4 to 14.5 by axis.", "Only the nearest neighbours are listed, so longer bonds may be left out.", "The remaining notes are on the crystal's structure and ground state.", "In a wide-gap oxide of Ti, V, Nb, Ta, Mo or W, the gap in r²SCAN is typically 0 to 15% below the measured edge of absorption, by our tests."], "caution": "Some of these results are doubtful; see the notes after them.", "values": {"stable_charges": null, "transition_levels": null, "formation_energy_with_fermi_level_at_valence_band_top_eV": null, "formation_energy_with_fermi_level_in_mid_gap_eV": null}, "structure": {"cell": {"a": 6.274, "b": 10.217, "c": 8.399, "beta": 95.21}, "sites": [["Ba", "4e", 0.2335, 0.1906, 0.0124], ["Mo", "4e", 0.2731, 0.5793, 0.2319], ["Se", "4e", 0.2084, 0.6025, 0.8243], ["O", "4e", 0.0611, 0.0173, 0.2254], ["O", "4e", 0.0834, 0.7388, 0.7409], ["O", "4e", 0.1058, 0.6137, 0.0043], ["O", "4e", 0.3114, 0.088, 0.6982], ["O", "4e", 0.3163, 0.5894, 0.4414], ["O", "4e", 0.4927, 0.153, 0.3258]], "relaxed_in": "r²SCAN", "starting_structure": "a calculated one from the Materials Project"}, "ground_state": {"method": "r²SCAN", "program": "our DFT code", "energy_above_hull_meV_per_atom": 0, "magnetic_order": "none"}, "notes_on_the_results": {"notes": ["The band edges are HSE06's, by our DFT code, 4.4 eV apart. Aligned by the mean electrostatic potential, HSE06's valence-band top lies 0.63 eV below r²SCAN's, and its conduction-band bottom 0.38 eV above r²SCAN's, whose gap is 3.41 eV with the supercell's settings. Unless it is said below, a deep level stays put while those edges move, so its depth changes by that edge's shift.", "The defect's levels aren't settled, since at a charge of +2 the whole cell rearranged. Started from the same rearrangement, the perfect supercell gains nothing that matters in PBEsol, so the rearrangement is the defect's own, and reaches too far for this cell.", "The study goes on without counting those runs of the defect, so none of the numbers below is settled. As the Fermi level rises through the gap, the defect's charge goes from +2 to 0, then −2. (+2/0) isn't settled: at a charge of +1, its electron might trap itself in so polar a crystal, and no distortion that would trap it was calculated. Whatever that state's energy, the charges +2 and 0 cross 0.74 eV above the valence-band top and 3.69 eV below the conduction-band bottom. The charge of 0 may not be stable at all, since the state at a charge of +1 may lie lower. (0/−2) lies 1.70 eV above the valence-band top and 2.72 eV below the conduction-band bottom. It takes more than one electron at once (negative U), and there the charge −1 lies 0.35 eV higher with its hole self-trapped (and its self-interaction taken out).", "At a charge of −2, its 11 nearest O (at first 2.77 to 3.35 Å away) move by up to 0.2 Å outwards. At a charge of 0, one O atom nearby moves 1.1 Å, and then has 1 Se at 1.69 Å and 1 Mo at 2.23 Å, while 2 other O atoms move 0.6 to 0.8 Å towards the site. At a charge of +2, one O atom nearby moves 1.7 Å, and then has 1 O at 1.47 Å, while one other O atom moves 1.1 Å.", "Formation energy, not settled: 1.71 eV with the Fermi level in mid-gap (1.26 eV at the valence-band top and −2.71 eV at the conduction-band bottom), under the conditions of growth that favour the defect most, with a chemical potential, counted from the element at 0 K, of −7.13 eV for Ba, in equilibrium with O₂ gas at 1000 K and 1 bar and solid BaMo₂O₅(SeO₃)₂ from the Materials Project. Under the conditions that favour it least, it costs 0.11 eV more. Where the energy is below zero, the defect would form until it had moved the Fermi level.", "At a charge of −1 the defect can capture an electron from the conduction-band bottom, which frees 3.08 eV. Its luminescence isn't settled, since its levels aren't, so these numbers are only for information. The atoms then move, by 3.8 amu^½ Å in mass-weighted distance, and give 1.31 eV to phonons, so the emission peaks at 1.76 eV. Of that relaxation, 0.33 eV is the correction for the cell's size, mostly for the ions' polarisation beyond it. The motion and its forces are only those within the cell. By the forces that set off that motion, the phonons' mean energy is 65 meV, and so the Huang–Rhys factor is 20. That makes the band 0.69 eV wide at half its height in the cold, and 0.75 eV at 300 K. The two states' parabolas cross 0.59 eV up, which is the classical barrier to capture without light. Any error in HSE06's gap passes into these energies. This capture is at the level (−1/−2), 1.35 eV above the valence-band top and 3.08 eV below the conduction-band bottom. That isn't among the levels above, since the state at a charge of −1 misses being stable by 0.35 eV where it comes nearest. In that state the hole traps itself. It is shared by two O, which close from 2.65 to 2.19 Å and hold 49% and 27% of its orbital.", "At a charge of +2 and 0 at least one starting structure didn't settle, or rearranged the whole cell, and is left out. At a charge of 0 or above, the vacancy's holes can bond the anions around it in many ways. So further starting structures brought those anions together, or moved one towards the empty site. The most promising new structures, if any, were also relaxed in r²SCAN, and count where it finds them clearly lower. A still lower one isn't ruled out.", "These further numbers aren't settled. Another state at a charge of +2 isn't counted, since the whole cell rearranged. A state at a charge of +1 isn't counted, since this method can't put a further, loosely held hole on the same footing as the trapped first one. If they are counted, then by r²SCAN's own states, at +2, +1, 0, −1 and −2, without the trapped one, (+2/0) lies 1.67 eV above the valence-band top, and the metastable (+2/+1) lies 0.40 eV below the conduction-band bottom."], "on_the_method": {"known_error": "This sort of defect wasn't checked systematically, but donors' levels deeper than 0.1 eV were 0.4 eV from measured ones on average, and anion vacancies' 0.6 eV; formation energies were 0.5 eV off for Schottky and Frenkel pairs, nearly all in halides, and a like calculation of neutral oxygen vacancies was 0.8 eV off."}}, "run_times": {"this_property": ["Our DFT code, r²SCAN single point (36 atoms, 24 k-points): 34 s on 4 vCPUs (AMD EPYC).", "Our DFT code, HSE06 single point with band energies (36 atoms, 12 k-points, bands at 2 k-points): 4.0 min on 16 vCPUs (AMD EPYC).", "Our DFT code, r²SCAN single point with band energies (36 atoms, 45 k-points, bands at 4 k-points): 14 s on 16 vCPUs (AMD EPYC).", "Our DFT code, r²SCAN DFPT Γ-point phonons, permittivity and Born charges with their ground state (36 atoms, 24 k-points, further k-points of its own for the field's response): 2.3 min on 16 vCPUs (AMD EPYC).", "pydefect, finite-size charge corrections, 46 runs: 1 to 5 s each on 4 vCPUs, summing to 2.1 min.", "Its runs, timed or not, include those on the perfect crystal, and any on an element, but not those behind its hull of competing phases."]}}